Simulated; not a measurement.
{"formula": "ZnCrP2O7", "space_group": "P-1", "property": "lattice thermal conductivity", "of": {"temperature_K": 600}, "method": {"name": "the phonons' Boltzmann equation with three-phonon, four-phonon and isotope scattering but none by spins, and wave-like tunnelling between branches, on forces from r²SCAN+U", "program": "The DFT code, phono3py 4.13 and FourPhonon 1.3, with our own scripts for the force constants", "known_error": "In our test of r²SCAN near 300 K on 7 crystals with such strongly damped phonons, it was typically a factor of 1.4 from the measured value, and mostly too low. None of those was a metal or a magnet, or held hydrogen."}, "notes": ["The crystal is taken as perfectly ordered, and any mixing of its elements on one kind of site, as in a solid solution, would usually lower the conductivity, and greatly if their masses differ widely.", "The conductivity is a mean over directions, for the perfect lattice as it is at 0 K, whether or not that survives to this temperature.", "The force constants were fitted to the forces in 142 randomly displaced supercells, with Born charges found by perturbation theory with PBEsol+U, on the crystal as relaxed in that, with a U of 2.8 eV on Cr.", "The forces are those of the ferromagnetic state that was calculated, at 0 K. Heat that the spins carry is left out, and so is their scattering of phonons. That scattering would lower the lattice's part, above all where the spins are disordered. In our test at 300 K, MnF₂, MnO and MnTe, and NiO and Fe₂O₃ with a U, came out at 0.7 to 1.4 times their measured conductivities, but Cr₂O₃ at 3.4 times.", "The strongest bonds set the cubic forces' share, which says little of a loosely held atom.", "The carriers' medians are weighted by the heat that each mode carries, and that of the free path needn't be the product of the other two. These medians follow whichever modes still carry the heat, so more scattering can raise them.", "Branches are counted from the lowest at each wavevector.", "The phonons' mesh has 315 wavevectors, and a listed mode's share of the heat is that of all its equivalent wavevectors together. The modes nearest Γ also stand for the longer waves that the mesh misses, so their shares, and those of the lowest frequencies, depend on the mesh. The four-phonon rates are sampled at random, so the lifetime and share of a mode that is scattered mostly that way can be far off.", "Tunnelling between branches is in the conductivity, and is left out of the shares of the heat and of the medians.", "An element's sites are numbered in the order in which the structure lists them.", "The heat capacity and the diffusivity too are the vibrations' alone.", "Wavevectors q are in the reciprocal axes of the conventional cell.", "The remaining notes are on the crystal's structure and ground state.", "In our tests on oxides, the gap in r²SCAN with a U missed measured ones by 0.5 eV on average, and was about as often too wide as too narrow.", "r²SCAN+U can choose the wrong magnetic order, or give one to a crystal that really has none."], "caution": "Some of these results are doubtful; see the notes after them.", "values": {"conductivity_W_per_m_K": 1.8, "conductivity_by_axis_W_per_m_K": {"a": 1.8, "b": 2.2, "c": 1.4}, "principal_conductivities_W_per_m_K": [1.2, 2.0, 2.2], "isotopically_pure_conductivity_W_per_m_K": 1.8, "conductivity_in_100_nm_grains_W_per_m_K": 1.7, "conductivity_by_axis_within_one_100_nm_grain_W_per_m_K": {"a": 1.7, "b": 2.0, "c": 1.4}, "frequency_below_which_heat_is_carried_in_100_nm_grains_cm-1": {"50%": 87, "90%": 511}, "percent_of_heat_by_the_lowest_three_branches_in_100_nm_grains": 51, "lattice_thermal_diffusivity_mm2_per_s": 0.56, "isochoric_heat_capacity_MJ_per_m3_K": 3.22, "heat_carriers": {"median_free_path_nm": 4.0, "median_speed_km_per_s": 3.1, "median_lifetime_ps": 1.3, "percent_of_heat_capacity_that_carries_half_the_heat": 0.76}, "frequency_below_which_heat_is_carried_cm-1": {"50%": 73, "90%": 410}, "percent_of_heat_by_frequency_cm-1": {"0 to 100": 60, "100 to 200": 17, "200 to 300": 10, "300 to 400": 4, "400 to 500": 1, "500 to 600": 3, "600 to 700": 0, "700 to 800": 0, "800 to 900": 0, "900 to 1000": 1, "over 1000": 4}, "percent_of_heat_by_branch": {"1": 19, "2": 23, "3": 14, "4": 4, "5": 1, "6": 1, "7 to 66": 38}, "modes_that_carry_the_most_heat": [{"branch": 1, "at": "q = (1/9, 0, 0)", "equivalent_wavevectors": 2, "frequency_cm-1": 27, "speed_km_per_s": 4.0, "lifetime_ps": 15, "percent_of_heat": 3.9}, {"branch": 3, "at": "q = (0, 1/7, 0)", "equivalent_wavevectors": 2, "frequency_cm-1": 64, "speed_km_per_s": 7.5, "lifetime_ps": 3.3, "percent_of_heat": 3.2}, {"branch": 2, "at": "q = (0, 1/7, 0)", "equivalent_wavevectors": 2, "frequency_cm-1": 34, "speed_km_per_s": 4.5, "lifetime_ps": 8.4, "percent_of_heat": 3.0}, {"branch": 3, "at": "q = (1/9, 0, 0)", "equivalent_wavevectors": 2, "frequency_cm-1": 52, "speed_km_per_s": 7.5, "lifetime_ps": 3.0, "percent_of_heat": 2.7}, {"branch": 1, "at": "q = (0, 1/7, 0)", "equivalent_wavevectors": 2, "frequency_cm-1": 25, "speed_km_per_s": 3.1, "lifetime_ps": 15, "percent_of_heat": 2.7}, {"branch": 2, "at": "q = (1/9, 0, 1/5)", "equivalent_wavevectors": 2, "frequency_cm-1": 43, "speed_km_per_s": 3.8, "lifetime_ps": 9.8, "percent_of_heat": 2.4}, {"branch": 3, "at": "q = (1/9, 1/7, 0)", "equivalent_wavevectors": 2, "frequency_cm-1": 66, "speed_km_per_s": 7.0, "lifetime_ps": 2.5, "percent_of_heat": 2.2}, {"branch": 3, "at": "q = (0, 0, 1/5)", "equivalent_wavevectors": 2, "frequency_cm-1": 57, "speed_km_per_s": 6.7, "lifetime_ps": 1.7, "percent_of_heat": 1.7}], "heat_capacity_weighted_anharmonic_linewidth_percent_of_frequency": 6.0, "that_linewidth_without_four_phonon_scattering_percent": 3.8, "cubic_forces_at_classical_thermal_displacements_percent_of_harmonic": 18, "four_phonon_percent_of_heat_carrying_phonons_scattering": 26, "tunnelling_percent_of_conductivity": 43}, "structure": {"cell": {"a": 5.427, "b": 6.427, "c": 7.469, "alpha": 80.75, "beta": 87.35, "gamma": 71.97}, "sites": [["Zn", "2i", 0.1729, 0.3446, 0.3558], ["Cr", "2i", 0.2185, 0.8413, 0.824], ["P", "2i", 0.2787, 0.8002, 0.3826], ["P", "2i", 0.3146, 0.3144, 0.9078], ["O", "2i", 0.1068, 0.6512, 0.4296], ["O", "2i", 0.1177, 0.0426, 0.3236], ["O", "2i", 0.1429, 0.5457, 0.8278], ["O", "2i", 0.1967, 0.136, 0.8911], ["O", "2i", 0.4044, 0.3086, 0.1004], ["O", "2i", 0.4197, 0.7226, 0.2022], ["O", "2i", 0.4706, 0.7779, 0.5294]], "relaxed_in": "r²SCAN+U (U = 1 eV on Cr)", "starting_structure": "a calculated one from the Materials Project"}, "ground_state": {"method": "r²SCAN+U", "program": "dft", "energy_above_hull_meV_per_atom": 28, "magnetic_order": "ferromagnetic", "kind_of_order_is_decided_in_this_method": false}, "notes_on_the_results": {"notes": ["The direction of the lowest principal value lies 32° from the normal to a and b.", "The conductivity would be 27% higher without four-phonon scattering, and unchanged in the relaxation-time approximation.", "Our own correction for the longest sound waves, which phono3py's mesh samples poorly, gives 9% of the conductivity.", "The grains' walls are taken to scatter every phonon. The conductivity in grains includes 0.78 W/(m K) of tunnelling, which was calculated again with the walls' scattering added to the modes' widths. The values by axis within one grain include tunnelling.", "Tunnelling isn't calculated again for the mean values without four-phonon scattering and with one isotope of each element, but is held at 0.78 W/(m K).", "By the fitted force constants, the lowest optical mode at Γ is 86 cm⁻¹, with 50% of its kinetic energy on O (20% on O6 and 15% on O7), 29% on Cr and 12% on Zn; and the lowest mode of the waves that double the cell, at q = (0, 0, 1/2), is 62 cm⁻¹, moving the atoms mostly along b, with 37% of its kinetic energy on O, 33% on Zn, 18% on P (14% on P1) and 12% on Cr. A mode can be low because its atoms are heavy, so these shares needn't show which atom is held most loosely.", "At 600 K its phonons are strongly damped. Heat then also shifts their frequencies, which is left out, and can change the value by a third or more.", "A separate calculation of its harmonic spectrum, by frozen waves, found no imaginary mode at its own wavevectors.", "The remaining notes are on the crystal's structure and ground state.", "The magnetic order is undecided, since the lowest states are too close to rank with confidence.", "The gap depends on the order: in r²SCAN+U and on the same k-points, another state, with opposed spins and no net moment, has a gap that is 0.20 eV wider."]}, "run_times": {"this_property": ["Drawing of randomly displaced supercells: 5 s on 4 vCPUs (AMD EPYC).", "r²SCAN+U single point, 117 runs (spin-polarised): from 32 s (88 atoms, 4 k-points) to 11 min (110 atoms, 6 k-points) on 4 vCPUs, summing to 3.8 h.", "r²SCAN+U single point, 7 runs (spin-polarised): from 4 s (110 atoms, 4 k-points) to 4 s (88 atoms, 6 k-points) on one H100 GPU, summing to 28 s.", "r²SCAN+U single point, 22 runs (spin-polarised): from 16 s (88 atoms, 4 k-points) to 94 s (110 atoms, 6 k-points) on 16 vCPUs, summing to 12 min.", "PBEsol+U single point (22 atoms, 48 k-points, spin-polarised): 6 s on 16 vCPUs (AMD EPYC).", "PBEsol+U single point, 4 runs (22 atoms, spin-polarised): from 13 s (24 k-points, light settings) to 40 s (168 k-points) on 4 vCPUs, summing to 90 s.", "PBEsol+U search for the lowest filling of the orbitals, 2 runs (22 atoms, 12 k-points, spin-polarised, light settings): 14 to 26 s each on 4 vCPUs (Intel Xeon).", "PBEsol+U relaxation (22 atoms, 48 k-points, spin-polarised, 6 steps): 1.7 min on 4 vCPUs (Intel Xeon Platinum 8488C).", "PBEsol+U single point with band energies, 2 runs (22 atoms, 168 k-points, spin-polarised): 61 s (bands at 156 k-points) and 96 s (bands at 16 k-points) on 4 vCPUs.", "PBEsol+U DFPT permittivity and Born charges with their ground state (22 atoms, 75 k-points, 144-point k-mesh for the field's response in a reduced basis, spin-polarised): 2.7 min on 16 vCPUs (AMD EPYC 9R45).", "phono3py and FourPhonon, phonon Boltzmann transport with three-phonon scattering and randomly sampled four-phonon processes, after a fit of force constants to given forces (22 atoms, 315 three-phonon q-points): 20 min on 16 vCPUs (AMD EPYC).", "Together these used 25 vCPU-hours and 28 s of an H100."]}}